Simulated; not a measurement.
{"formula": "Ir2NbGa", "space_group": "I4/mmm", "property": "relaxed structure and formation energy", "method": {"name": "r²SCAN", "program": "our DFT code", "known_error": "On alloys and other crystals with few anions or none in our tests, it missed measured formation enthalpies by 0.05 eV per atom and volumes by 1.5% on average. Its competing phases and elements may have used any of our builds. Put on one zero, their energies agreed within 0.13 meV per atom in nine of ten, but about one magnetic run in fifty ended in another state."}, "notes": ["A learned potential took the relaxation's first steps, and DFT finished it. No distortion of lower symmetry was looked for, except any that an order of spins or orbitals brings, so the crystal may be unstable against one.", "The values with spin–orbit coupling rest on a further run, with no atom moved. All the others leave it out. In our tests on six compounds, our DFT code and VASP differed by 0.01 eV per atom on average in the coupling's effect on the formation energy.", "The hull is built from a list of measured and predicted phases of these elements, in the same method. Most of those were relaxed by a learned potential and then loosely by DFT, which in a few left the potential's cell as it was.", "In our tests the cohesive energies of 22 transition metals missed by 0.4 eV per atom on average, and a compound carries its elements' errors in proportion.", "The states at the Fermi level are averaged over about 0.1 eV.", "The formation energy is relative to fcc Ir, bcc Nb and α-Ga.", "Our list of phases has no other structure of this formula, so none was compared."], "structure": {"cell": {"a": 4.018, "c": 7.442}, "sites": [["Ir", "4d", 0, 0.5, 0.25], ["Nb", "2a", 0, 0, 0], ["Ga", "2b", 0, 0, 0.5]], "relaxed_in": "r²SCAN", "before_relaxation": {"source": "a calculated one from the Alexandria database", "space_group": "I4/mmm", "cell": {"a": 4.043, "c": 7.532}, "sites": [["Ir", "4d", 0, 0.5, 0.25], ["Nb", "2a", 0, 0, 0], ["Ga", "2b", 0, 0, 0.5]]}}, "values": {"formation_energy_eV_per_atom": -0.616, "energy_above_hull_meV_per_atom": 21, "cohesive_energy_eV_per_atom": 6.5, "band_gap_eV": 0.0, "states_at_fermi_level_per_eV_per_atom": 0.23, "unenhanced_sommerfeld_coefficient_mJ_per_K2_per_mol_of_atoms": 0.55, "density_g_per_cm3": 15.12, "volume_Å3_per_atom": 15.02, "magnetic_order": "none", "formation_energy_with_spin_orbit_eV_per_atom": -0.602, "band_gap_with_spin_orbit_eV": 0.0, "states_at_fermi_level_with_spin_orbit_per_eV_per_atom": 0.22, "dimensions_of_bonding": 3, "is_polar": false, "nearest_neighbours_Å": {"Ir–Ga": 2.74, "Ir–Nb": 2.74}, "neighbours": {"Ir": "4 Nb at 2.74 Å, 4 Ga at 2.74 Å and 4 Ir at 2.84 Å [cuboctahedron]", "Nb": "8 Ir at 2.74 Å and 4 Ga at 2.84 Å [cuboctahedron]", "Ga": "8 Ir at 2.74 Å and 4 Nb at 2.84 Å [cuboctahedron]"}, "lowest_mixture_of_other_formulas": [{"formula": "NbIrGa", "space_group": "P-62m", "share_of_atoms": 0.462, "formation_energy_eV_per_atom": -0.635, "structure_is_from": "OQMD"}, {"formula": "NbIr3", "space_group": "P6_3/mmc", "share_of_atoms": 0.385, "formation_energy_eV_per_atom": -0.687, "structure_is_by_analogy": true}, {"formula": "Ir3Ga5", "space_group": "P-4n2", "share_of_atoms": 0.154, "formation_energy_eV_per_atom": -0.517, "structure_is_from": "the Materials Project"}], "energy_above_that_mixture_meV_per_atom": 21}, "notes_on_the_results": {"notes": ["The NbIr₃ in the mixture lies 9 meV per atom below a measured form, which is in space group Pm-3m (COD 1538111).", "No lower state came from starting with parallel spins.", "Its electrons could fill whole bands, but these overlap the next by at least 1.13 eV."]}, "run_times": {"relaxation_and_ground_state": ["The learned potential PET-MAD, first guess at the structure, which DFT may not use (4 atoms): 10 s on 4 vCPUs (AMD EPYC).", "Our DFT code, r²SCAN single point, 4 runs (4 atoms): from 5 s (144 k-points, spin-polarised) to 9 s (576 k-points, spin-polarised, light settings) on 4 vCPUs (AMD EPYC), summing to 27 s.", "Our DFT code, r²SCAN relaxation (4 atoms, 600 k-points, 5 steps): 12 s on 4 vCPUs (AMD EPYC).", "Our DFT code, r²SCAN relaxation (4 atoms, 3,456 k-points, 3 steps): 10 s on 16 vCPUs (AMD EPYC).", "Our DFT code, r²SCAN single point with band energies (4 atoms, 800 k-points, bands at 301 k-points): 10 s on 4 vCPUs (AMD EPYC).", "Our DFT code, r²SCAN single point with density of states (4 atoms, 14×14×14 k-mesh): 12 s on 4 vCPUs (AMD EPYC).", "Our DFT code, r²SCAN+SOC single point with density of states (4 atoms, 14×14×14 k-mesh): 11 s on 16 vCPUs (AMD EPYC).", "Together these used 10 vCPU-minutes."]}}